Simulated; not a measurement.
{"property": "hyperfine couplings of a paramagnetic defect, as ESR and ENDOR would see them", "host": "monoclinic HfO₂", "formula": "HfO2", "defect": "In on a site of Hf next to Zr on a site of Hf", "symbol": "In_Hf–Zr_Hf", "charge": 1, "spin_S": "1", "method": "Every coupling is calculated by DFT, and not measured, in the plane-wave PAW program VASP 6.6.1 (a patched build), with the tensors as in Szász, Hornos, Marsman and Gali (Phys. Rev. B 88, 075202). Each is under its method's name: the screened hybrid HSE06; DD-PBE0, an unscreened hybrid with a share of 1/ε∞ = 0.22 of exact exchange (with ε∞ from r²SCAN in our DFT code); the meta-GGA r²SCAN; or the GGA PBEsol. With less exact exchange a trapped carrier tends to spread further. The cell has 144 sites, on r²SCAN's lattice from our DFT code, with the Γ point alone, a cutoff of 400 eV and the PAW files Hf_sv, In_d, O and Zr_sv_GW. The starting structure and the spin came from an earlier search over sites, shapes and spins, in r²SCAN and HSE06 in our DFT code. HSE06 relaxed it at that spin, aiming at forces under 0.05 eV/Å. Each method was then made self-consistent at that one structure and spin, from HSE06's orbitals. The contact term includes VASP's perturbative term for the core's polarisation at O, which VASP finds with a GGA's potential in every method. It leaves out the frozen core's polarisation at Hf, In and Zr. No quadrupole coupling is given for Hf, as the field gradient there depends too much on the PAW file or on spin–orbit coupling. No zero-field splitting is given, since this method can't give one for spins on heavier atoms or on separate anions. The calculation is scalar-relativistic, with no spin–orbit coupling, and so has no g shift and no orbital term. It has no vibrations either. Nuclear spins, moments and abundances are from EasySpin's table, after Stone (IAEA INDC(NDS)-0658 and 0650).", "lab_check": "For nuclei other than transition-metal guests' own, the method passed its check against 73 measured couplings of 45 centres: HSE06's median error in a coupling's size was 7%, with 65 within 30%. DD-PBE0's was 7%, r²SCAN's 10% and PBEsol's 19%. HSE06's median error in 16 measured quadrupole couplings' sizes was 8%, and 58 of 71 centres had the point group of their source's model. Signs weren't checked, and many of the measured values were read from abstracts or from others' tables. Another 8 measured centres have no finished calculation.", "known_error": "In tests in HSE06 on a few centres, the largest coupling of the atom with the most spin changed by up to 7% in a cell twice as large (5 centres, in SiC, AlN, Si₃N₄ and HfO₂), by up to 3% with a higher cutoff and finer grids (9 centres), and by under 1% when relaxed further (10). In the first two of those tests, weaker couplings changed by up to 11% and 6%. All of those were at the Γ point. For five more centres in smaller cells of InGaZnO₄, In₂O₃ and ZnO, three of them at a mean-value point, the higher cutoff and finer grids changed none by over 4%. In narrower gaps the spin reaches further, and the errors are larger: for Se⁺ in Si, in PBEsol, 512 sites on a mesh changed the nearest Si's coupling by about 20%, and a weaker one by over a factor of two. Each PAW file was tested on a few small radicals or free ions, against all-electron X2C in PySCF in the same functional, with the coupling's operator by our own code. Each isotope below has VASP's error in a for the worst test with s-like spin, and for the worst with pure p or d spin, whose a comes from polarisation alone, where there was such a test. Those errors are percentages of the all-electron HSE06 value, and a positive one lies on the side away from zero. With p or d spin, much of r²SCAN's and PBEsol's difference from HSE06 in a is this error in the core's treatment, so b and the atoms' spins compare the functionals more fairly. The field gradients weren't tested in that way. Quadrupole couplings of B, Zn, Ga, Ge and In may be somewhat off. Searching 61 defects again, with three times the random moves, found a lower state at 7 of their 183 stable charges (4%).", "definitions": "Couplings are for H = S·A·I, with the state's whole spin S, and include the sign of the isotope's magnetic moment. The isotropic part a is the contact term. The axial part b is half of the dipolar principal value of largest size, so an axial tensor has a + 2b along its axis and a − b across it. At g = 2, 28.0 MHz splits a line by 1 mT. Vzz is the electric field gradient's principal value of largest size, and η is |Vxx − Vyy|/|Vzz|. In the methods other than HSE06, b and Vzz are from the principal values whose axes lie nearest to HSE06's. An atom's spin is the net spin, in electrons, of all the space that is nearer to it than to any other atom, so a vacancy's is shared among its neighbours. The parts by angular momentum are those within its PAW sphere, which misses much of a diffuse orbital and can take in some of a neighbour's. Places are in Å from the defect's middle. They and the axes are in the Cartesian frame of the primitive cell below. A small v is a vacancy.", "notes": ["A small a of Zr is rough, and wasn't used in finding the point group. The couplings were calculated with VASP's fine grid doubled. "], "structure_in_HSE06": {"in_words": "One In lies on a 7-fold site of Hf, with 7 O at 2.08 to 2.50 Å. One Zr lies on a 7-fold site of Hf, with 7 O at 2.04 to 2.22 Å. Those two atoms are 4.20 Å apart.", "atoms_as_element_x_y_z_spin": ["In -1.56 -1.40 0.21 0.00", "Zr 1.56 1.40 -0.21 -0.02", "O 0.22 2.76 0.50 0.08", "O 0.32 -2.24 0.53 0.07", "O 3.04 2.49 -1.22 0.00", "O -2.18 -2.78 -1.25 0.00", "O 2.11 -0.12 1.21 0.00", "O -0.29 0.30 -0.40 0.84", "O 0.69 1.99 -2.09 0.01", "O 2.59 2.41 1.41 0.00", "O -2.99 -0.11 1.22 0.02", "O -2.60 -2.87 1.44 0.00", "O 2.51 -0.20 -1.42 0.01", "O -2.59 -0.18 -1.48 0.00", "O -0.71 -0.59 2.41 0.62", "O -1.07 0.14 4.58 0.32"]}, "spin_on_all_atoms_by_element": {"HSE06": {"Hf": -0.05, "In": 0.0, "O": 2.07, "Zr": -0.02}, "DD-PBE0": {"Hf": -0.05, "In": 0.0, "O": 2.07, "Zr": -0.02}, "r²SCAN": {"Hf": -0.06, "In": 0.0, "O": 2.08, "Zr": -0.02}, "PBEsol": {"Hf": -0.05, "In": 0.0, "O": 2.07, "Zr": -0.01}}, "isotopes": {"¹¹⁵In": {"I": "9/2", "γ/2π_MHz/T": 9.386, "Q_barn": 0.77, "natural_abundance_percent": 95.71, "tests_on_radicals": {"with s-like spin": {"all_electron_a_in_HSE06_MHz": 3007, "VASP's_error_percent": {"HSE06": -3, "r²SCAN": 0, "PBEsol": 1}}, "with pure p spin": {"all_electron_a_in_HSE06_MHz": -489, "VASP's_error_percent": {"HSE06": -3, "r²SCAN": 2, "PBEsol": -2}}, "VASP's_error_in_b_in_HSE06_percent": 0}}, "⁹¹Zr": {"I": "5/2", "γ/2π_MHz/T": -3.975, "Q_barn": -0.176, "natural_abundance_percent": 11.22, "tests_on_radicals": {"with pure d spin": {"all_electron_a_in_HSE06_MHz": 241, "VASP's_error_percent": {"HSE06": 16, "r²SCAN": 58}}, "with s-like spin": {"all_electron_a_in_HSE06_MHz": -255, "VASP's_error_percent": {"HSE06": -12, "r²SCAN": -9, "PBEsol": -10}}, "VASP's_error_in_b_in_HSE06_percent": 0}}, "¹⁷O": {"I": "5/2", "γ/2π_MHz/T": -5.774, "Q_barn": -0.0256, "natural_abundance_percent": 0.038, "tests_on_radicals": {"with s-like spin": {"all_electron_a_in_HSE06_MHz": -275, "VASP's_error_percent": {"HSE06": 3, "r²SCAN": 15, "PBEsol": 6}}, "with pure p spin": {"all_electron_a_in_HSE06_MHz": -58.8, "VASP's_error_percent": {"HSE06": 5, "r²SCAN": 69, "PBEsol": 19}}, "VASP's_error_in_b_in_HSE06_percent": 2}}, "¹⁷⁷Hf": {"I": "7/2", "γ/2π_MHz/T": 1.728, "Q_barn": 3.37, "natural_abundance_percent": 18.6, "tests_on_radicals": {"with pure d spin": "none", "with s-like spin": {"all_electron_a_in_HSE06_MHz": 511, "VASP's_error_percent": {"HSE06": 10, "r²SCAN": 10, "PBEsol": 12}}, "VASP's_error_in_b_in_HSE06_percent": -7}}}, "about_the_shells": "No symmetry was imposed on the runs. The approximate point group has those of the crystal's operations that keep the nearby atoms within 0.07 Å (0.2 Å in a flexible network, if its bonds match), and the main spins and their couplings within 15%, in HSE06 or on a mesh if one was run. Spins and tensors are averaged over it, since the supercell and its k-point often have less symmetry than the defect. Where they split like nuclei by more than that, the group found is too low. A shell is the nuclei of one element that lie about as far from the defect's middle and whose principal values match within about 5% of the largest, by symmetry or by chance. Its values are their mean, and its place, neighbours and axis are those of one of them. Only the defect's own atoms, those with the most spin and the most strongly coupled are given, and none that lies nearly as close to the defect's image in the next cell. The values are for one frozen structure, whose spin can be gathered on fewer atoms than ESR finds. A real centre that hops or tunnels between like distortions shows their average, and one on another of the host's sites may differ.", "approximate_point_group": "C1", "shells": [{"nucleus": "¹¹⁵In", "count": 1, "role": "the defect's own", "place_Å": "-1.56 -1.40 0.21", "from_the_nearest_atom_with_the_most_spin_Å": 2.2, "neighbours": "6 O at 2.08 to 2.33 Å", "spin_on_each_atom": {"HSE06": -0.003, "DD-PBE0": -0.003, "r²SCAN": -0.003, "PBEsol": 0.0}, "spin_in_its_sphere_in_HSE06": {"s": -0.008, "p": -0.008, "d": 0.007}, "isotropic_a_MHz": {"HSE06": -106, "DD-PBE0": -104, "r²SCAN": -105, "PBEsol": -76.7}, "axial_b_MHz": {"HSE06": 1.65, "DD-PBE0": 1.62, "r²SCAN": 1.53, "PBEsol": 1.55}, "principal_values_in_HSE06_MHz": [-108, -107, -103], "axis_of_b_in_HSE06": "0.12 0.15 0.98", "quadrupole_coupling_eQVzz/h_MHz": {"HSE06": 125, "DD-PBE0": 124, "r²SCAN": 121, "PBEsol": 124}, "η_in_HSE06": 0.87}, {"nucleus": "⁹¹Zr", "count": 1, "role": "the defect's own", "place_Å": "1.56 1.40 -0.21", "from_the_nearest_atom_with_the_most_spin_Å": 2.15, "neighbours": "7 O at 2.04 to 2.22 Å", "spin_on_each_atom": {"HSE06": -0.017, "DD-PBE0": -0.017, "r²SCAN": -0.018, "PBEsol": -0.013}, "spin_in_its_sphere_in_HSE06": {"s": -0.003, "p": -0.001, "d": -0.013}, "isotropic_a_MHz": {"HSE06": 5.18, "DD-PBE0": 5.51, "r²SCAN": 4.83, "PBEsol": 3.77}, "axial_b_MHz": {"HSE06": -0.29, "DD-PBE0": -0.29, "r²SCAN": -0.27, "PBEsol": -0.17}, "principal_values_in_HSE06_MHz": [5.67, 5.27, 4.6], "axis_of_b_in_HSE06": "0.48 -0.36 0.80", "quadrupole_coupling_eQVzz/h_MHz": {"HSE06": -8.42, "DD-PBE0": -8.07, "r²SCAN": -6.95, "PBEsol": -6.2}, "η_in_HSE06": 0.97}, {"nucleus": "¹⁷O", "count": 1, "role": "the one with the most spin in HSE06", "place_Å": "-0.29 0.30 -0.40", "neighbours": "1 Zr at 2.15 Å, 1 In at 2.20 Å and 1 Hf at 2.28 Å", "spin_on_each_atom": {"HSE06": 0.843, "DD-PBE0": 0.824, "r²SCAN": 0.701, "PBEsol": 0.507}, "spin_in_its_sphere_in_HSE06": {"s": 0.012, "p": 0.674}, "isotropic_a_MHz": {"HSE06": -23.3, "DD-PBE0": -21.9, "r²SCAN": -41.3, "PBEsol": -9.75}, "core's_part_of_a_in_HSE06_MHz": 53.3, "axial_b_MHz": {"HSE06": -61.2, "DD-PBE0": -60.0, "r²SCAN": -50.8, "PBEsol": -32.7}, "principal_values_in_HSE06_MHz": [-146, 39.5, 36.3], "axis_of_b_in_HSE06": "-0.48 0.79 0.38", "quadrupole_coupling_eQVzz/h_MHz": {"HSE06": -14.0, "DD-PBE0": -13.6, "r²SCAN": -11.1, "PBEsol": -6.14}, "η_in_HSE06": 0.17}, {"nucleus": "¹⁷O", "count": 1, "place_Å": "-0.71 -0.59 2.41", "from_the_nearest_atom_with_the_most_spin_Å": 2.98, "neighbours": "2 Hf at 2.07 to 2.11 Å and 1 O at 2.32 Å", "spin_on_each_atom": {"HSE06": 0.615, "DD-PBE0": 0.604, "r²SCAN": 0.566, "PBEsol": 0.511}, "spin_in_its_sphere_in_HSE06": {"s": 0.01, "p": 0.516}, "isotropic_a_MHz": {"HSE06": -24.4, "DD-PBE0": -22.7, "r²SCAN": -39.2, "PBEsol": -13.3}, "core's_part_of_a_in_HSE06_MHz": 41.2, "axial_b_MHz": {"HSE06": -47.9, "DD-PBE0": -47.1, "r²SCAN": -43.7, "PBEsol": -36.2}, "principal_values_in_HSE06_MHz": [-120, 24.3, 22.8], "axis_of_b_in_HSE06": "0.02 0.06 1.00", "quadrupole_coupling_eQVzz/h_MHz": {"HSE06": -11.4, "DD-PBE0": -11.1, "r²SCAN": -10.0, "PBEsol": -8.15}, "η_in_HSE06": 0.3}, {"nucleus": "¹⁷O", "count": 1, "place_Å": "-1.07 0.14 4.58", "from_the_nearest_atom_with_the_most_spin_Å": 5.05, "neighbours": "3 Hf at 2.10 to 2.15 Å and 1 O at 2.32 Å", "spin_on_each_atom": {"HSE06": 0.324, "DD-PBE0": 0.327, "r²SCAN": 0.325, "PBEsol": 0.312}, "spin_in_its_sphere_in_HSE06": {"s": 0.008, "p": 0.279}, "isotropic_a_MHz": {"HSE06": -24.7, "DD-PBE0": -23.4, "r²SCAN": -30.8, "PBEsol": -15.4}, "core's_part_of_a_in_HSE06_MHz": 22.6, "axial_b_MHz": {"HSE06": -26.5, "DD-PBE0": -26.7, "r²SCAN": -26.2, "PBEsol": -24.0}, "principal_values_in_HSE06_MHz": [-77.6, 2.02, 1.53], "axis_of_b_in_HSE06": "-0.31 0.49 0.81", "quadrupole_coupling_eQVzz/h_MHz": {"HSE06": -5.02, "DD-PBE0": -5.1, "r²SCAN": -5.0, "PBEsol": -4.57}, "η_in_HSE06": 0.28}, {"nucleus": "¹⁷O", "count": 1, "place_Å": "0.22 2.76 0.50", "from_the_nearest_atom_with_the_most_spin_Å": 2.67, "neighbours": "1 Zr at 2.04 Å and 2 Hf at 2.08 to 2.16 Å", "spin_on_each_atom": {"HSE06": 0.079, "DD-PBE0": 0.086, "r²SCAN": 0.107, "PBEsol": 0.109}, "spin_in_its_sphere_in_HSE06": {"s": 0.002, "p": 0.071}, "isotropic_a_MHz": {"HSE06": -6.42, "DD-PBE0": -6.21, "r²SCAN": -8.84, "PBEsol": -3.61}, "core's_part_of_a_in_HSE06_MHz": 5.8, "axial_b_MHz": {"HSE06": -6.89, "DD-PBE0": -7.38, "r²SCAN": -8.91, "PBEsol": -8.52}, "principal_values_in_HSE06_MHz": [-20.2, 0.6, 0.33], "axis_of_b_in_HSE06": "0.43 0.90 0.01", "quadrupole_coupling_eQVzz/h_MHz": {"HSE06": -1.51, "DD-PBE0": -1.61, "r²SCAN": -1.87, "PBEsol": -1.7}, "η_in_HSE06": 0.52}, {"nucleus": "¹⁷O", "count": 1, "place_Å": "0.32 -2.24 0.53", "from_the_nearest_atom_with_the_most_spin_Å": 2.77, "neighbours": "2 Hf at 2.07 to 2.10 Å and 1 In at 2.08 Å", "spin_on_each_atom": {"HSE06": 0.069, "DD-PBE0": 0.073, "r²SCAN": 0.098, "PBEsol": 0.11}, "spin_in_its_sphere_in_HSE06": {"s": 0.002, "p": 0.063}, "isotropic_a_MHz": {"HSE06": -6.84, "DD-PBE0": -6.66, "r²SCAN": -8.84, "PBEsol": -3.89}, "core's_part_of_a_in_HSE06_MHz": 5.09, "axial_b_MHz": {"HSE06": 3.14, "DD-PBE0": 3.3, "r²SCAN": 4.22, "PBEsol": 4.4}, "principal_values_in_HSE06_MHz": [-13.1, -6.89, -0.56], "quadrupole_coupling_eQVzz/h_MHz": {"HSE06": -2.87, "DD-PBE0": -2.82, "r²SCAN": -2.34, "PBEsol": -1.84}, "η_in_HSE06": 0.53}, {"nucleus": "¹⁷⁷Hf", "count": 1, "place_Å": "-1.97 0.99 2.83", "from_the_nearest_atom_with_the_most_spin_Å": 3.71, "neighbours": "7 O at 2.07 to 2.19 Å", "spin_on_each_atom": {"HSE06": -0.018, "DD-PBE0": -0.017, "r²SCAN": -0.017, "PBEsol": -0.013}, "spin_in_its_sphere_in_HSE06": {"s": -0.001, "p": -0.001, "d": -0.018}, "isotropic_a_MHz": {"HSE06": -11.3, "DD-PBE0": -10.9, "r²SCAN": -10.8, "PBEsol": -9.31}, "axial_b_MHz": {"HSE06": 0.37, "DD-PBE0": 0.36, "r²SCAN": 0.35, "PBEsol": 0.26}, "principal_values_in_HSE06_MHz": [-11.8, -11.4, -10.5], "axis_of_b_in_HSE06": "0.76 0.63 0.13"}], "agreement_between_methods": {"about": "Each is against HSE06. The overlap is 1 − Σ|s − s′|/Σ(|s| + |s′|) over all atoms, and is 1 where their spins are the same. The counts and the mean are over the shells above that have a principal value of 5 MHz or more in HSE06, and the mean is of the changes' sizes, in the principal value whose axis lies nearest to that of HSE06's largest. DD-PBE0 has nearly HSE06's share of exact exchange in this host, so their agreement is little test.", "DD-PBE0": {"overlap_of_the_atoms'_spins": 0.99, "shells_with_the_same_sign_of_a": "8 of 8", "same_strongest_shell": true, "mean_change_in_the_largest_principal_value_percent": 3}, "r²SCAN": {"overlap_of_the_atoms'_spins": 0.91, "shells_with_the_same_sign_of_a": "8 of 8", "same_strongest_shell": true, "mean_change_in_the_largest_principal_value_percent": 11}, "PBEsol": {"overlap_of_the_atoms'_spins": 0.78, "shells_with_the_same_sign_of_a": "8 of 8", "same_strongest_shell": false, "mean_change_in_the_largest_principal_value_percent": 31}}, "host_crystal": {"space_group": "P2_1/c", "primitive_cell_Å": ["5.1136 0.0000 -0.0068", "0.0000 5.1816 0.0000", "-0.8647 0.0000 5.2237"], "supercell_matrix": [[-1, 2, -1], [1, 2, 1], [2, -1, -1]], "nearest_image_Å": 12.4}, "run_times": ["a rough start in PBEsol or PBEsol+U, an HSE06 relaxation, and the couplings in HSE06 and then in the three other methods, in VASP (144 atoms): 10,152 s on 16 vCPUs (AMD EPYC)."]}